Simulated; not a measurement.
{"formula": "Pd14InBi", "space_group": "P4/mmm", "property": "band gap", "method": {"name": "HSE06, without phonons or spin–orbit coupling", "program": "dft", "known_error": "In our tests HSE06 closed several narrow gaps, of up to 0.3 eV, and an optical one of 0.75 eV. A zero can also be false where the real crystal has a lower symmetry."}, "values": {"band_gap_eV": 0.0, "band_gap_with_spin_orbit_eV": null}, "structure": {"cell": {"a": 5.706, "c": 7.718}, "sites": [["Pd", "1a", 0, 0, 0], ["Pd", "1c", 0.5, 0.5, 0], ["Pd", "2e", 0, 0.5, 0.5], ["Pd", "2f", 0, 0.5, 0], ["Pd", "8r", 0.2484, 0.2484, 0.2455], ["In", "1b", 0, 0, 0.5], ["Bi", "1d", 0.5, 0.5, 0.5]], "relaxed_in": "r²SCAN", "starting_structure": "a calculated one from the Alexandria database"}, "ground_state": {"method": "r²SCAN", "program": "dft", "energy_above_hull_meV_per_atom": 18, "band_gap_eV": 0.0, "band_gap_with_spin_orbit_eV": 0.0, "magnetic_order": "none"}, "notes_on_the_results": {"notes": ["HSE06 with spin–orbit coupling wasn't run, since so plain a metal would have no gap with it either."]}, "run_times": {"this_property": ["HSE06 single point with band energies (16 atoms, 64 k-points, bands at 7 k-points): 72 s on 16 vCPUs (Intel Xeon)."]}}